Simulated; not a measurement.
{"formula": "Cs6NpO6", "space_group": "R-3", "property": "refractive index and optical absorption", "method": {"name": "r²SCAN by independent particles, moved to HSE06's gap, without excitons, local fields, phonons or spin–orbit coupling", "program": "dft", "known_error": "We have no test on magnets, and in our tests on 54 other crystals with direct gaps over 1.2 eV, it missed the refractive index measured below the gap by 3% on average."}, "notes": ["In a magnet one shift for all transitions is crude, and those within an ion's own shell, which colour many such crystals, are missing. With Np, spin–orbit coupling could lower the edge by anything from almost nothing to about 1.2 eV, and no value from this spectrum is corrected for that. If p, d or f levels of Np form a band edge, spin–orbit coupling mixes them, which can brighten a weak or forbidden transition, though not one that parity forbids, and can shrink the spread between polarisations. r²SCAN misplaces the f levels of Np, so the transitions from or to them are unreliable.", "Spin–orbit coupling, which is left out, splits a partly filled f shell, and may change the gap and this spectrum markedly.", "The onsets share the error of HSE06's gap. We have no test on such magnets, and in our tests on four magnetic dioxides of actinides HSE06 missed the measured gap by 0.3 eV on average.", "The remaining notes are on the crystal's structure and ground state.", "A partly filled 5f shell has several states in r²SCAN, and a calculation can end in one that is up to 0.1 eV per atom above the lowest, with another gap and another ranking of the magnetic orders.", "The ground state's moments on neptunium are the spins alone, without the orbital moments that spin–orbit coupling brings. The real moments on neptunium, and their order, may be quite different, or they may vanish.", "r²SCAN puts the filled 5f levels of neptunium too high and the empty ones too low, so the real gap may be much wider than r²SCAN's, as it was by 1.5 to 2 eV in our tests of three dioxides.", "With spin–orbit coupling a gap in r²SCAN is usually too narrow, so it needn't be nearer the real one than the gap without.", "r²SCAN can choose the wrong magnetic order, or give one to a crystal that really has none."], "caution": "The crystal's structure or ground state is in some doubt; see the notes after the results.", "values": {"refractive_index_at_long_wavelengths": 1.83, "electronic_permittivity": 3.35, "refractive_index_at_589_nm": 1.86, "refractive_index_at_589_nm_by_polarisation": {"across c": 1.87, "along c": 1.85}, "birefringence_at_long_wavelengths": 0.014, "birefringence_at_589_nm": 0.017, "abbe_number": 32, "onset_of_direct_absorption_at_1_per_μm_eV": 4.71, "onset_above_band_gap_eV": 1.26, "onset_of_direct_absorption_at_10_per_μm_eV": 5.09, "direct_absorption_at_589_nm_per_μm": 0, "efficiency_of_an_ideal_solar_cell_0.5_μm_thick_by_direct_absorption_percent": 0.0}, "structure": {"cell": {"a": 10.705, "c": 9.811}, "sites": [["Cs", "18f", 0.0484, 0.2457, 0.672], ["Np", "3a", 0, 0, 0], ["O", "18f", 0.0303, 0.1732, 0.1227]], "relaxed_in": "r²SCAN", "starting_structure": "a guess, made by putting other elements into another crystal's structure, and relaxing or resizing it with learned potentials"}, "ground_state": {"method": "r²SCAN", "program": "dft", "energy_above_hull_meV_per_atom": 0, "magnetic_order": "ferromagnetic", "kind_of_order_is_decided_in_this_method": false}, "notes_on_the_results": {"notes": ["Every transition is moved up by 1.79 eV, which makes the least direct gap 3.59 eV, as in HSE06. The band gap in HSE06 is 3.45 eV, and without phonons nothing is absorbed between the two.", "The transition across r²SCAN's least direct gap, at Γ, is forbidden or nearly so: its Kane energy 2|p|²/m is under 0.01 eV. The first transition at that point whose mean Kane energy is 1 eV or more lies 2.21 eV higher.", "Direct absorption that is under 1 per μm, but can still matter in a thick piece, begins at the least direct gap of 3.59 eV.", "Some polarisation reaches 1 per μm at 4.70 eV, and at 4.79 eV all of them do, a spread of 0.09 eV. By axis, it is first reached at 4.70 eV across c and 4.79 eV along c.", "Up to 11 eV, the mean ε₂, smoothed by 0.1 eV, has peaks of 2.7 at 5.5 eV, 3.6 at 7.0 eV and 3.8 at 7.8 eV.", "The remaining notes are on the crystal's structure and ground state.", "The magnetic order is undecided, since the lowest states are too close to rank with confidence."]}, "run_times": {"this_property": ["HSE06 single point with band energies, 2 runs (13 atoms, 3×3×3 k-mesh, bands at 3 k-points, spin-polarised): 2.6 to 3.1 min each on 16 vCPUs (Intel Xeon).", "PBEsol+U single point, 2 runs (13 atoms, 3×3×3 k-mesh, spin-polarised): 14 to 21 s each on 4 vCPUs (Intel Xeon).", "PBEsol+U search for the lowest filling of the orbitals (13 atoms, 3×3×3 k-mesh, spin-polarised, light settings): 3.0 min on 4 vCPUs (Intel Xeon).", "r²SCAN single point with independent-particle optics, 2 runs (13 atoms, 144 k-points, spin-polarised): 31 s (1 k-point for the optics, 35 empty bands) and 7.7 min (72 empty bands, k·p interpolation between the k-points) on 16 vCPUs (Intel Xeon).", "Together these used 4.0 vCPU-hours."]}}